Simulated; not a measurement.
{"formula": "BaLaF5", "space_group": "P4/mmm", "property": "electronic permittivity and Born charges", "method": {"name": "HSE06 perturbation theory, with the ions held, on the structure from r²SCAN", "program": "dft", "known_error": "In our tests of HSE06 on 19 crystals without moments, the electronic permittivity was typically 2% from the measured one, and at worst 35% too low."}, "notes": ["The indices and the reflectance, at normal incidence, hold well below the gap and above the vibrations, and the polarisability is by Clausius and Mossotti's relation. A single permittivity is a mean over directions, and the single index and the reflectance follow from the mean electronic permittivity. The principal indices are listed lowest first, and the birefringence is their spread.", "Tensors have x along a and y in the plane of a and b, and a Born tensor is that of the atom at its site's listed position, with a row for each direction of the field. An element's sites are numbered in the structure's order.", "The structure's stability wasn't tested in HSE06.", "The remaining notes are on the crystal's structure and ground state.", "The gap of a halide in r²SCAN is typically 25 to 35% too narrow, by our tests."], "values": {"electronic_permittivity": 2.49, "refractive_index": 1.58, "principal_refractive_indices": [1.567, 1.585, 1.585], "birefringence": 0.019, "reflectance_below_the_gap": 0.05, "electronic_polarisability_Å3_per_formula_unit": 8.63, "electronic_permittivity_tensor": [[2.51, 0, 0], [0, 2.51, 0], [0, 0, 2.45]], "born_charges_e": [{"site": "Ba", "mean": 2.7, "tensor": [[2.72, 0, 0], [0, 2.72, 0], [0, 0, 2.66]]}, {"site": "La", "mean": 4.01, "tensor": [[4.1, 0, 0], [0, 4.1, 0], [0, 0, 3.83]]}, {"site": "F1", "mean": -1.33, "tensor": [[-1.42, 0, 0], [0, -1.42, 0], [0, 0, -1.15]]}, {"site": "F2", "mean": -1.34, "tensor": [[-1.74, 0, 0], [0, -0.96, 0], [0, 0, -1.33]]}]}, "structure": {"cell": {"a": 4.077, "c": 6.548}, "sites": [["Ba", "1a", 0, 0, 0], ["La", "1d", 0.5, 0.5, 0.5], ["F", "1c", 0.5, 0.5, 0], ["F", "4i", 0, 0.5, 0.3]], "relaxed_in": "r²SCAN", "starting_structure": "a calculated one from the Alexandria database"}, "ground_state": {"method": "r²SCAN", "program": "dft", "energy_above_hull_meV_per_atom": 29, "magnetic_order": "none"}, "run_times": {"this_property": ["HSE06 single point (7 atoms, 36 k-points): 7 s on 16 vCPUs (AMD EPYC).", "HSE06 DFPT permittivity and Born charges with their ground state (7 atoms, 36 k-points, further k-points of its own for the field's response): 15 s on 16 vCPUs (AMD EPYC).", "Together these used 5.9 vCPU-minutes."]}}